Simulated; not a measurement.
{"formula": "CaRuPd2Ga4", "space_group": "R-3m", "property": "relaxed structure and formation energy", "method": {"name": "r²SCAN", "program": "dft", "known_error": "On alloys and other crystals with few anions or none in our tests, it missed measured formation enthalpies by 0.05 eV per atom and volumes by 1.5% on average. Its competing phases and elements may have used any of our builds. Put on one zero, their energies agreed within 0.13 meV per atom in nine of ten, but about one magnetic run in fifty ended in another state."}, "notes": ["A learned potential took the relaxation's first steps, and DFT finished it. No distortion of lower symmetry was looked for, except any that an order of spins or orbitals brings, so the crystal may be unstable against one.", "The hull is built from a list of measured and predicted phases of these elements, in the same method. Most of those were relaxed by a learned potential and then loosely by DFT, which in a few left the potential's cell as it was.", "In our tests the cohesive energies of 22 transition metals missed by 0.4 eV per atom on average, and a compound carries its elements' errors in proportion.", "The states at the Fermi level are averaged over about 0.1 eV.", "A label such as Ga1 counts that element's sites, in the structure's order.", "Our list of phases has no other structure of this formula, so none was compared."], "structure": {"cell": {"a": 4.216, "c": 27.046}, "sites": [["Ca", "3a", 0, 0, 0], ["Ru", "3b", 0, 0, 0.5], ["Pd", "6c", 0, 0, 0.2344], ["Ga", "6c", 0, 0, 0.1348], ["Ga", "6c", 0, 0, 0.4037]], "relaxed_in": "r²SCAN", "before_relaxation": {"source": "a calculated one from the Alexandria database", "space_group": "R-3m", "cell": {"a": 4.266, "c": 26.906}, "sites": [["Ca", "3a", 0, 0, 0], ["Ru", "3b", 0, 0, 0.5], ["Pd", "6c", 0, 0, 0.2357], ["Ga", "6c", 0, 0, 0.1341], ["Ga", "6c", 0, 0, 0.4017]]}}, "values": {"formation_energy_eV_per_atom": -0.553, "energy_above_hull_meV_per_atom": 96, "cohesive_energy_eV_per_atom": 4.04, "band_gap_eV": 0.0, "states_at_fermi_level_per_eV_per_atom": 0.31, "unenhanced_sommerfeld_coefficient_mJ_per_K2_per_mol_of_atoms": 0.72, "density_g_per_cm3": 7.57, "volume_Å3_per_atom": 17.35, "magnetic_order": "none", "dimensions_of_bonding": 3, "is_polar": false, "nearest_neighbours_Å": {"Pd–Ga": 2.55, "Ru–Ga": 2.58, "Ca–Ga": 3.09}, "neighbours": {"Ca": "6 Ga at 3.09 Å [octahedron, angles 86 to 94°]", "Ru": "8 Ga (6 at 2.58 and 2 at 2.60 Å) and 6 Pd at 3.05 Å", "Pd": "7 Ga (3 at 2.55, 3 at 2.62 and 1 at 2.69 Å) and 3 Ru at 3.05 Å", "Ga1": "3 Ru at 2.58 Å, 4 Pd (3 at 2.62 and 1 at 2.69 Å) and 6 Ga (3 at 2.98 and 3 at 2.99 Å)", "Ga2": "3 Pd at 2.55 Å, 1 Ru at 2.60 Å, 3 Ga at 2.99 Å and 3 Ca at 3.09 Å"}, "shortest_distances_of_other_pairs_Å": {"Ca–Pd": 3.62}, "lowest_mixture_of_other_formulas": [{"formula": "CaPd3Ga2", "space_group": "Imma", "share_of_atoms": 0.5, "formation_energy_eV_per_atom": -0.818, "structure_is_from": "our own calculations"}, {"formula": "RuGa2", "space_group": "Fddd", "share_of_atoms": 0.375, "formation_energy_eV_per_atom": -0.439, "structure_is_from": "the Materials Project"}, {"formula": "CaGa2", "space_group": "P6_3/mmc", "share_of_atoms": 0.125, "formation_energy_eV_per_atom": -0.601, "structure_is_from": "the Materials Project"}], "energy_above_that_mixture_meV_per_atom": 96}, "notes_on_the_results": {"notes": ["The formation energy is relative to fcc Ca, hcp Ru, fcc Pd (ferromagnetic in r²SCAN, unlike the real metal; the moments lower that metal by about 10 meV per Pd atom) and α-Ga.", "No lower state came from starting with parallel or opposed spins."]}, "run_times": {"relaxation_and_ground_state": ["The learned potential PET-MAD, first guess at the structure, which DFT may not use (8 atoms): 10 s on 4 vCPUs (Intel Xeon).", "r²SCAN single point, 7 runs (8 atoms): from 7 s (338 k-points, light settings) to 21 s (100 k-points, spin-polarised) on 4 vCPUs, summing to 98 s.", "r²SCAN single point, 3 runs (16 atoms, spin-polarised, light settings): from 12 s (169 k-points) to 26 s (196 k-points) on 16 vCPUs (AMD EPYC), summing to 60 s.", "r²SCAN relaxation (8 atoms, 338 k-points, 5 steps): 7 s on 16 vCPUs (AMD EPYC).", "r²SCAN single point with band energies (8 atoms, 392 k-points, bands at 180 k-points): 11 s on 16 vCPUs (AMD EPYC).", "Together these used 28 vCPU-minutes."]}}